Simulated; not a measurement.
{"formula": "Ti2O3F", "space_group": "Pnnm", "property": "relaxed structure and formation energy", "method": {"name": "r²SCAN+U (U = 1.4 eV on Ti)", "program": "dft", "known_error": "On oxides and halides with a U in our tests, it missed measured formation enthalpies by 0.03 eV per atom and volumes by 1% on average. Its competing phases and elements may have used any of our builds. Put on one zero, their energies agreed within 0.13 meV per atom in nine of ten, but about one magnetic run in fifty ended in another state."}, "notes": ["A learned potential took the relaxation's first steps, and DFT finished it. No distortion of lower symmetry was looked for, except any that an order of spins or orbitals brings, so the crystal may be unstable against one.", "The hull is built from a list of measured and predicted phases of these elements, in the same method. Most of those were relaxed by a learned potential and then loosely by DFT, which in a few left the potential's cell as it was.", "The energies of the metals with a U, and of O₂, F₂ and Cl₂, each have a shift that is fitted to measured formation enthalpies.", "In our tests on fluorides of Cr and Co, the method favoured the metal's higher valence by about 0.2 eV per metal atom, which bears on the energy above the hull.", "A label such as O1 counts that element's sites, in the structure's order.", "The formation energy is relative to Ti's fitted energy, O₂'s fitted energy and F₂'s fitted energy.", "Our list of phases has no other structure of this formula, so none was compared.", "Its gap is called direct or indirect in the zone of the magnetic cell, which is twice as large as the crystal's primitive cell and folds its bands.", "r²SCAN+U can choose the wrong magnetic order, or give one to a crystal that really has none."], "caution": "Some of these results are doubtful; see the notes after them.", "structure": {"cell": {"a": 4.742, "b": 9.047, "c": 2.959}, "sites": [["Ti", "4g", 0.3378, 0.3688, 0], ["O", "2a", 0, 0, 0], ["O", "4g", 0.3516, 0.7604, 0], ["F", "2c", 0, 0.5, 0]], "relaxed_in": "r²SCAN+U (U = 1.4 eV on Ti)", "before_relaxation": {"source": "a calculated one from the Alexandria database", "space_group": "Pnnm", "cell": {"a": 4.801, "b": 9.167, "c": 2.931}, "sites": [["Ti", "4g", 0.3348, 0.369, 0], ["O", "2a", 0, 0, 0], ["O", "4g", 0.3517, 0.7598, 0], ["F", "2c", 0, 0.5, 0]]}}, "values": {"formation_energy_eV_per_atom": -3.331, "energy_above_hull_meV_per_atom": 22, "band_gap_eV": 0.58, "gap_is_direct": false, "least_direct_gap_eV": 0.91, "density_g_per_cm3": 4.26, "volume_Å3_per_atom": 10.58, "magnetic_order": "antiferromagnetic", "kind_of_order_is_decided_in_this_method": true, "net_moment_μB_per_formula_unit": 0.0, "dimensions_of_bonding": 3, "is_polar": false, "nearest_neighbours_Å": {"Ti–O": 1.88, "Ti–F": 1.99}, "neighbours": {"Ti": "5 O (1 at 1.88, 2 at 1.99 and 2 at 2.05 Å) and 1 F at 1.99 Å [TiO₅F octahedron, angles 85 to 96°]", "O1": "4 Ti at 2.05 Å", "O2": "3 Ti (1 at 1.88 and 2 at 1.99 Å)", "F": "2 Ti at 1.99 Å (180° apart)"}, "shortest_distances_of_other_pairs_Å": {"Ti–Ti": 2.83}, "lowest_mixture_of_other_formulas": [{"formula": "Ti3O5F", "space_group": "Pmn2_1", "share_of_atoms": 0.75, "formation_energy_eV_per_atom": -3.338, "structure_is_by_analogy": true}, {"formula": "TiOF", "space_group": "Pmn2_1", "share_of_atoms": 0.25, "formation_energy_eV_per_atom": -3.4, "structure_is_from": "our own calculations"}], "energy_above_that_mixture_meV_per_atom": 22}, "measured": ["Measured on Ti2O3F (rutile, P42/mnm): density 4.26 g/cm³ (X-ray density, X-ray cell)."], "notes_on_the_results": {"notes": ["Through its 5 O and 1 F, Ti shares edges with 3 Ti, and corners with 7 Ti (Ti–O/F–Ti 131 to 180°).", "The relaxed crystal is itself among the listed phases, one from Alexandria.", "Occupations of the d shells' natural orbitals, out of 1 for each spin, with U = 1.4 eV on Ti: Ti, majority 0.50, 0.26, 0.24, 0.15, 0.14 and minority 0.25, 0.24, 0.16, 0.14 × 2.", "Where a spin is spread over several atoms, as here, the gap in r²SCAN+U was mostly from a tenth to nearly all of HSE06's in our tests."]}, "run_times": {"relaxation_and_ground_state": ["The learned potential PET-MAD, first guess at the structure, which DFT may not use (12 atoms): 18 s on 4 vCPUs (AMD EPYC).", "r²SCAN+U single point, 12 runs: from 7 s (12 atoms, 192 k-points, light settings) to 26 s (12 atoms, 162 k-points, spin-polarised, light settings) on 4 vCPUs (AMD EPYC), summing to 3.1 min.", "r²SCAN+U single point, 8 runs (24 atoms, spin-polarised, light settings): from 7 s (80 k-points) to 12 s (72 k-points) on 16 vCPUs, summing to 79 s.", "r²SCAN+U relaxation, 5 runs (spin-polarised): from 10 s (24 atoms, 72 k-points, 5 steps) to 28 s (12 atoms, 300 k-points, 6 steps) on 16 vCPUs (AMD EPYC), summing to 77 s.", "r²SCAN+U single point (24 atoms, 72 k-points, spin-polarised, light settings): 76 s on 4 vCPUs (AMD EPYC).", "r²SCAN+U single point with band energies, 3 runs (24 atoms, 150 k-points, spin-polarised): from 11 s (bands at 10 k-points) to 44 s (bands at 164 k-points) on 16 vCPUs (AMD EPYC), summing to 75 s.", "Together these used 80 vCPU-minutes."]}}